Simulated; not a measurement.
{"material": "NiAs on 4H-SiC(0001)", "family": "contacts to silicon carbide", "design": {"semiconductor": "4H-SiC", "face": "(0001)", "contact": "NiAs"}, "name": "NiAs on 4H-SiC(0001)", "semiconductor": "4H-SiC", "semiconductor_face": "(0001)", "contact": "NiAs", "contact_structure": "NiAs type", "contact_space_group": "P6_3/mmc", "spin": "none, so any magnetic order is left out", "terminating_element": null, "segregated_element": null, "method": "Periodic cells of alternating semiconductor and contact, each with two interfaces and its own orientation of the contact, which takes the strain. The learned potential PET-MAD chose each cell's endings and arrangement. Our DFT code then relaxed all but the semiconductor's middle in r²SCAN (PAW, 480 eV). A barrier joins r²SCAN's Fermi level to the bulk's HSE06 band edges through the electrostatic potential in that middle, with spin–orbit coupling in the valence edge. It is the named face's, and the interface energy is the mean of that face's and the opposite one's. The interface energy is against the bulk semiconductor and the strained contact, whose strain energy is the learned potential's, at the chemical potentials given, which are in the middle of any range that is left free, and against the pure element for any added atoms. That with no reservoir has each cell at the potentials that favour it least, of those that the two crystals allow. A relaxation has settled once its forces are under 0.12 eV/Å and the next step promises under 0.03 eV, or once they are under 0.35 eV/Å and two steps have gained under 0.03 eV.", "check_against_measurements": {"summary": "This method failed its comparison with measurements on such contacts. Against 8 published barriers of cleanly laid or reacted contacts on bare 6H-SiC, it was 0.39 eV off (root mean square), and 0.18 eV too high on average. Seven more, on oxygen-covered 3C-SiC, were 0.71 eV too low. Over all 15, the difference between two contacts was 0.51 eV off, which is worse than the 0.41 eV of predicting none, and had the right sign in only 12 of 23 pairs that differ by 0.2 eV or more. Most compounds, and interface energies, are unchecked. The calculated gaps are 0.11 to 0.14 eV under the measured ones in Hara's thesis (Kyoto University). So these values are this method's, and aren't known to be a real contact's.", "properties": {}}, "notes": ["with one cell, the barrier is that of the arrangement found, and another search could give a different one", "on this polar face the barrier is rough, as the potential's slope in the semiconductor's middle is followed in a straight line to the face", "arsenic's chemical potential is against its layers as r²SCAN relaxed them, which lie much further apart than in grey arsenic", "every interface is clean and at 0 K; the search lets the outer 3 to 4 Å of each crystal mix, which for a reactive metal can take up most or all of the contact, as that may be only 11 Å thick", "the search is short and can miss the lowest arrangement, and the barriers have no image lowering or band bending", "the k-mesh is shifted to leave out the zone's centre, so states at a band's very edge aren't sampled; a negative barrier means that the Fermi level lies in the band, and its size is rough", "VASP supplied the band edges' small steps from the k-mesh to the true extrema, and the spin–orbit shift", "the search could add or remove outer atoms, so the element that meets the contact needn't be the one that usually ends this face"], "electron_barrier_eV": 1.08, "hole_barrier_eV": 2.06, "hse06_band_gap_eV": 3.14, "interface_energy_J_per_m2": 1.31, "interface_energy_with_no_reservoir_J_per_m2": 1.72, "values_are": "means over the cells", "cells_without_a_result": 0, "barrier_standard_error_eV": 0.27, "barrier_standard_error_is": "from the 0.27 eV by which such a contact's cells usually scatter", "chemical_potentials_against_the_elements_eV": {"Si": -0.36, "C": -0.36, "Ni": -0.29, "As": -0.29}, "cells": [{"contact_face": "(0001)", "contact_strains_percent": [-1.4, -1.4], "area_angstrom2": 32.8, "formula": "C32As18Ni19Si36", "electron_barrier_eV": 1.08, "hole_barrier_eV": 2.06, "interface_energy_J_per_m2": 1.31, "rough_electron_barrier_at_the_opposite_face_eV": 1.44, "k_mesh": [6, 6, 1], "largest_force_eV_per_angstrom": 0.05, "relaxation_settled": true, "thickest_mixed_layer_angstrom": 0.0, "contact_atoms": 37, "contact_atoms_over_3.6_angstrom_from_the_semiconductors": 26, "structure_from_the_learned_potential": {"lattice_angstrom": [[6.152, 0.0, 0.0], [-3.076, 5.327, 0.0], [1.626, 2.512, 37.903]], "species": ["Ni", "Ni", "Ni", "As", "As", "As", "Ni", "Ni", "Ni", "Ni", "Si", "Si", "Si", "Si", "C", "C", "C", "C", "Si", "Si", "Si", "Si", "C", "C", "C", "C", "Si", "Si", "Si", "Si", "C", "C", "C", "C", "Si", "Si", "Si", "Si", "C", "C", "C", "C", "Si", "Si", "Si", "Si", "C", "C", "C", "C", "Si", "Si", "Si", "Si", "C", "C", "C", "C", "Si", "Si", "Si", "Si", "C", "C", "C", "C", "Si", "Si", "Si", "Si", "C", "C", "C", "C", "Si", "Si", "Si", "Si", "Ni", "As", "As", "As", "Ni", "Ni", "As", "As", "As", "Ni", "Ni", "Ni", "As", "As", "As", "Ni", "Ni", "Ni", "As", "As", "As", "Ni", "Ni", "Ni", "As", "As", "As"], "cartesian_positions_angstrom": [[-0.043, 3.786, -13.844], [5.975, 0.156, -13.841], [3.045, 1.838, -13.742], [0.934, 1.906, -12.662], [-2.112, 3.699, -12.66], [4.031, 0.131, -12.384], [0.0, 3.672, -11.232], [6.048, 0.061, -11.225], [2.206, 0.677, -11.006], [4.456, 1.988, -10.996], [0.338, 1.841, -9.849], [-1.763, 4.18, -9.841], [1.688, 4.182, -9.767], [2.876, 2.101, -9.546], [0.041, 1.778, -7.932], [-1.567, 4.405, -7.914], [1.528, 4.462, -7.888], [3.07, 1.783, -7.753], [4.637, 0.902, -7.273], [-0.005, 3.55, -7.279], [1.533, 0.857, -7.242], [3.058, 3.569, -7.189], [-0.002, 3.551, -5.374], [1.533, 0.872, -5.35], [3.071, 3.561, -5.322], [4.627, 0.891, -5.366], [1.532, 4.446, -4.721], [3.078, 1.77, -4.728], [-1.536, 4.435, -4.714], [0.003, 1.775, -4.725], [1.538, 4.44, -2.836], [3.076, 1.776, -2.836], [-1.538, 4.44, -2.836], [0.0, 1.776, -2.836], [0.0, 0.0, -2.205], [-1.538, 2.664, -2.205], [3.076, 0.0, -2.205], [1.538, 2.664, -2.205], [0.0, 0.0, -0.312], [-1.538, 2.664, -0.312], [3.076, 0.0, -0.312], [1.538, 2.664, -0.312], [1.538, 4.44, 0.312], [3.076, 1.776, 0.312], [-1.538, 4.44, 0.312], [0.0, 1.776, 0.312], [1.538, 4.44, 2.199], [3.076, 1.776, 2.199], [-1.538, 4.44, 2.199], [0.0, 1.776, 2.199], [0.0, 3.552, 2.83], [1.538, 0.888, 2.83], [3.076, 3.552, 2.83], [4.614, 0.888, 2.83], [-0.001, 3.551, 4.729], [1.541, 0.89, 4.73], [3.075, 3.556, 4.73], [4.614, 0.889, 4.73], [1.535, 4.441, 5.347], [3.078, 1.781, 5.346], [-1.537, 4.441, 5.347], [0.002, 1.775, 5.347], [-1.537, 4.442, 7.244], [3.081, 1.787, 7.244], [0.006, 1.769, 7.246], [1.528, 4.441, 7.246], [1.539, 2.666, 7.863], [3.07, 5.317, 7.865], [-1.524, 2.666, 7.865], [3.069, 0.014, 7.866], [3.057, 5.301, 9.772], [-1.504, 2.666, 9.772], [3.059, 0.032, 9.773], [1.537, 2.667, 9.782], [3.097, 1.812, 10.392], [0.018, 1.744, 10.387], [1.499, 4.445, 10.391], [-1.538, 4.443, 10.432], [-1.539, 4.446, 12.636], [0.759, 4.411, 12.685], [3.444, 2.467, 12.687], [0.41, 1.119, 12.68], [4.617, 0.889, 13.982], [1.532, 2.661, 14.017], [2.568, 4.438, 15.257], [2.567, 0.877, 15.257], [-0.51, 2.649, 15.304], [1.562, 2.658, 16.531], [-1.54, 4.443, 16.386], [4.608, 0.866, 16.523], [0.526, 0.867, 17.734], [3.6, 2.667, 17.744], [0.507, 4.434, 17.742], [1.508, 2.655, 19.028], [-1.516, 4.409, 18.998], [4.642, 0.913, 19.027], [-0.508, 2.659, 20.369], [2.572, 4.431, 20.238], [2.569, 0.878, 20.239], [1.591, 2.656, 21.543], [-1.552, 4.466, 21.546], [4.598, 0.841, 21.543], [0.532, 0.86, 22.807], [3.592, 2.669, 22.812], [0.51, 4.441, 22.81]]}, "structure_relaxed_in_r2scan": {"lattice_angstrom": [[6.152, 0.0, 0.0], [-3.076, 5.327, 0.0], [1.616, 2.548, 37.965]], "species": ["Ni", "Ni", "Ni", "As", "As", "As", "Ni", "Ni", "Ni", "Ni", "Si", "Si", "Si", "Si", "C", "C", "C", "C", "Si", "Si", "Si", "Si", "C", "C", "C", "C", "Si", "Si", "Si", "Si", "C", "C", "C", "C", "Si", "Si", "Si", "Si", "C", "C", "C", "C", "Si", "Si", "Si", "Si", "C", "C", "C", "C", "Si", "Si", "Si", "Si", "C", "C", "C", "C", "Si", "Si", "Si", "Si", "C", "C", "C", "C", "Si", "Si", "Si", "Si", "C", "C", "C", "C", "Si", "Si", "Si", "Si", "Ni", "As", "As", "As", "Ni", "Ni", "As", "As", "As", "Ni", "Ni", "Ni", "As", "As", "As", "Ni", "Ni", "Ni", "As", "As", "As", "Ni", "Ni", "Ni", "As", "As", "As"], "cartesian_positions_angstrom": [[-0.031, 3.741, -13.842], [6.01, 0.122, -13.842], [3.04, 1.832, -13.881], [1.009, 1.879, -12.667], [-2.133, 3.612, -12.667], [4.014, 0.142, -12.411], [0.03, 3.642, -11.233], [6.056, 0.014, -11.246], [2.214, 0.641, -10.951], [4.486, 1.954, -10.956], [0.354, 1.8, -9.845], [-1.745, 4.153, -9.832], [1.695, 4.181, -9.759], [2.877, 2.117, -9.541], [0.04, 1.779, -7.933], [-1.566, 4.411, -7.914], [1.524, 4.472, -7.886], [3.065, 1.798, -7.748], [4.629, 0.911, -7.28], [-0.005, 3.555, -7.281], [1.535, 0.864, -7.242], [3.057, 3.577, -7.184], [-0.004, 3.554, -5.369], [1.532, 0.877, -5.347], [3.069, 3.567, -5.315], [4.624, 0.896, -5.365], [1.53, 4.452, -4.724], [3.076, 1.775, -4.732], [-1.537, 4.44, -4.717], [-0.0, 1.777, -4.729], [1.538, 4.44, -2.836], [3.076, 1.776, -2.836], [-1.538, 4.44, -2.836], [0.0, 1.776, -2.836], [0.0, 0.0, -2.205], [-1.538, 2.664, -2.205], [3.076, 0.0, -2.205], [1.538, 2.664, -2.205], [0.0, 0.0, -0.312], [-1.538, 2.664, -0.312], [3.076, 0.0, -0.312], [1.538, 2.664, -0.312], [1.538, 4.44, 0.312], [3.076, 1.776, 0.312], [-1.538, 4.44, 0.312], [0.0, 1.776, 0.312], [1.538, 4.44, 2.199], [3.076, 1.776, 2.199], [-1.538, 4.44, 2.199], [0.0, 1.776, 2.199], [0.0, 3.552, 2.83], [1.538, 0.888, 2.83], [3.076, 3.552, 2.83], [4.614, 0.888, 2.83], [-0.001, 3.55, 4.726], [1.54, 0.888, 4.726], [3.074, 3.554, 4.726], [4.613, 0.888, 4.727], [1.534, 4.439, 5.348], [3.077, 1.779, 5.348], [-1.538, 4.44, 5.348], [0.002, 1.774, 5.348], [-1.538, 4.44, 7.24], [3.08, 1.785, 7.24], [0.004, 1.768, 7.24], [1.527, 4.439, 7.24], [1.537, 2.664, 7.868], [3.068, 5.315, 7.868], [-1.525, 2.665, 7.868], [3.068, 0.013, 7.868], [3.058, 5.297, 9.766], [-1.505, 2.667, 9.768], [3.058, 0.03, 9.767], [1.537, 2.663, 9.778], [3.096, 1.81, 10.392], [0.016, 1.741, 10.387], [1.498, 4.44, 10.388], [-1.538, 4.442, 10.441], [-1.538, 4.447, 12.635], [0.744, 4.399, 12.672], [3.456, 2.476, 12.681], [0.41, 1.101, 12.668], [4.616, 0.876, 13.963], [1.532, 2.653, 13.994], [2.587, 4.433, 15.251], [2.557, 0.859, 15.235], [-0.511, 2.662, 15.302], [1.585, 2.657, 16.514], [-1.535, 4.444, 16.408], [4.607, 0.876, 16.502], [0.529, 0.882, 17.739], [3.605, 2.666, 17.762], [0.523, 4.438, 17.734], [1.494, 2.667, 19.041], [-1.506, 4.401, 19.012], [4.65, 0.908, 19.039], [-0.507, 2.649, 20.392], [2.56, 4.428, 20.261], [2.569, 0.88, 20.24], [1.587, 2.64, 21.575], [-1.563, 4.477, 21.538], [4.593, 0.839, 21.575], [0.527, 0.874, 22.848], [3.589, 2.658, 22.84], [0.53, 4.44, 22.84]]}}], "notes_on_the_results": {"notes": ["the search could add or remove atoms at the chemical potentials given, as if from a reservoir, and the interface energy includes what that gained; had the two crystals been their only source, with pure elements left over, the same cells would give 1.72 J/m², or less if those elements reacted in turn"]}, "run_times": ["structure search with the learned potential PET-MAD (105 atoms): 544 s on 16 vCPUs (AMD EPYC).", "r²SCAN relaxation in our DFT code (105 atoms): 362 s on 16 vCPUs (Intel Xeon).", "r²SCAN single point in our DFT code (105 atoms): 515 s on 16 vCPUs (AMD EPYC)."]}